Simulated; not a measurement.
{"formula": "NaAgGa2O4", "space_group": "I-4", "property": "electric field gradients and quadrupole couplings", "method": {"name": "r²SCAN", "program": "dft", "known_error": "In our tests on 74 crystals, 83 quadrupole couplings of various elements lay typically 10% from the measured ones, and within 25% four times in five, though small ones can be far off."}, "notes": ["The gradients are for atoms at rest. Vzz is the tensor's principal value of largest size. A coupling is the size of eQVzz/h, for the isotope's tabulated quadrupole moment Q (Stone, IAEA, INDC(NDS)-0833, 2021). A site's number counts its element's sites in the structure's order.", "The remaining notes are on the crystal's structure and ground state.", "r²SCAN puts Cu's and Ag's filled d levels too high, so such a compound's gap is typically 0.8 to 1.5 eV too narrow, and can close."], "caution": "Some of these results are doubtful; see the notes after them.", "values": {"sites": {"Na": {"Vzz_1e21_V_per_m2": 1.44, "asymmetry": 0.0, "isotope": "23Na", "quadrupole_coupling_size_MHz": 3.62, "highest_NQR_line_MHz": 1.81}, "Ag": {"Vzz_1e21_V_per_m2": 8.01, "asymmetry": 0.0}, "Ga1": {"Vzz_1e21_V_per_m2": 1.47, "asymmetry": 0.0, "Vzz_axis": "along c", "isotope": "69Ga", "quadrupole_coupling_size_MHz": 6.08, "highest_NQR_line_MHz": 3.04}, "Ga2": {"Vzz_1e21_V_per_m2": 0.37, "asymmetry": 0.0, "Vzz_axis": "along c", "isotope": "69Ga", "quadrupole_coupling_size_MHz": 1.53, "highest_NQR_line_MHz": 0.767}, "O": {"Vzz_1e21_V_per_m2": 6.18, "asymmetry": 0.87, "isotope": "17O", "quadrupole_coupling_size_MHz": 3.83, "highest_NQR_line_MHz": 1.03}}}, "structure": {"cell": {"a": 5.1, "c": 8.152}, "sites": [["Na", "2a", 0, 0, 0], ["Ag", "2c", 0, 0.5, 0.25], ["Ga", "2b", 0, 0, 0.5], ["Ga", "2d", 0, 0.5, 0.75], ["O", "8g", 0.1694, 0.2536, 0.6226]], "relaxed_in": "r²SCAN", "starting_structure": "a calculated one, made by putting other elements into a structure from the Materials Project or the Crystallography Open Database and relaxing it with the learned potential PET-OMat"}, "ground_state": {"method": "r²SCAN", "program": "dft", "energy_above_hull_meV_per_atom": 49, "magnetic_order": "none"}, "notes_on_the_results": {"notes": ["By Löwdin's projections, Ga1's p orbital along the axis of Vzz holds 0.44 electrons, and the two across it 0.45 each on average; Ga2's p orbital along the axis of Vzz holds 0.44 electrons, and the two across it 0.44 each on average. These counts move charge from anions to cations, so they compare only between sites with like neighbours, and to about 0.03 electron. In our tests an imbalance of under 0.2 electron followed the gradient poorly.", "Where the asymmetry is near 1, Vzz's sign and axis say little."]}, "run_times": {"this_property": ["r²SCAN single point with electric field gradients (8 atoms, 400 k-points): 5 s on 4 vCPUs (AMD EPYC).", "r²SCAN single point (8 atoms, 400 k-points): 7 s on 4 vCPUs (AMD EPYC).", "Together these used 48 vCPU-seconds."]}}